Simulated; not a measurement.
{"formula": "KLiZn2Cl6", "space_group": "C2/c", "property": "refractive index and optical absorption", "method": {"name": "r²SCAN+rVV10 by independent particles, moved to HSE06's gap, without excitons, local fields, phonons or spin–orbit coupling", "program": "dft", "known_error": "In our tests on 54 crystals with direct gaps over 1.2 eV, it missed the refractive index measured below the gap by 3% on average, while Abbe numbers were about a quarter too high, and absorption near the edge was often only half the measured."}, "notes": ["The onsets rest on HSE06's gap, which is too narrow in such halides, and leave out excitons, which lower a real edge and so take back part of that error. In our tests on five, that gap lay from 1.5 eV under the measured edge of absorption to 0.3 above it.", "The remaining notes are on the crystal's structure and ground state.", "The gap of a halide in r²SCAN+rVV10 is typically 25 to 35% too narrow, by our tests."], "caution": "The crystal's structure or ground state is in some doubt; see the notes after the results.", "values": {"refractive_index_at_long_wavelengths": 1.65, "electronic_permittivity": 2.71, "refractive_index_at_589_nm": 1.67, "refractive_index_at_589_nm_by_polarisation": {"along b": 1.66, "at 6° from a": 1.66, "nearly perpendicular to the ab plane": 1.68}, "birefringence_at_long_wavelengths": 0.017, "birefringence_at_589_nm": 0.019, "abbe_number": 45, "onset_of_direct_absorption_at_1_per_μm_eV": 5.8, "onset_above_band_gap_eV": 0.07, "onset_of_direct_absorption_at_10_per_μm_eV": 6.37, "direct_absorption_at_589_nm_per_μm": 0, "efficiency_of_an_ideal_solar_cell_0.5_μm_thick_by_direct_absorption_percent": 0.0}, "structure": {"cell": {"a": 13.153, "b": 11.701, "c": 7.25, "beta": 112.19}, "sites": [["K", "4e", 0, 0.1555, 0.25], ["Li", "4e", 0, 0.8099, 0.25], ["Zn", "8f", 0.1947, 0.4311, 0.1926], ["Cl", "8f", 0.1287, 0.2659, 0.0386], ["Cl", "8f", 0.1209, 0.0611, 0.6697], ["Cl", "8f", 0.1341, 0.4262, 0.4582]], "relaxed_in": "r²SCAN+rVV10", "starting_structure": "a calculated one from the Alexandria database"}, "ground_state": {"method": "r²SCAN+rVV10", "program": "dft", "energy_above_hull_meV_per_atom": 45, "magnetic_order": "none"}, "notes_on_the_results": {"notes": ["Every transition is moved up by 0.94 eV, which makes the least direct gap 5.76 eV, as in HSE06. The band gap in HSE06 is 5.73 eV, and without phonons nothing is absorbed between the two.", "The transition across r²SCAN+rVV10's least direct gap, at Γ, is allowed: its Kane energy 2|p|²/m is 1.86 eV, as a mean over polarisations. Another strong transition lies only 0.06 eV higher, and isn't counted.", "Some polarisation reaches 1 per μm at 5.77 eV, and at 5.93 eV all of them do, a spread of 0.17 eV. The first polarisation lies at 21° from a and the last at 46° from c, 87° apart.", "Up to 13 eV, the mean ε₂, smoothed by 0.1 eV, has a peak of 4.4 at 10.7 eV.", "The remaining notes are on the crystal's structure and ground state.", "The crystal's relaxation moved far from the starting structure."]}, "run_times": {"this_property": ["HSE06 single point with band energies (20 atoms, 12 k-points, bands at 3 k-points): 10 s on 16 vCPUs (AMD EPYC).", "r²SCAN+rVV10 single point with independent-particle optics (20 atoms, 36 k-points, 172 bands, k·p interpolation between the k-points): 15 s on 16 vCPUs (AMD EPYC).", "r²SCAN+rVV10 single point with independent-particle optics (20 atoms, 36 k-points, 1 k-point for the optics, 53 empty bands): 27 s on 16 vCPUs (Intel Xeon).", "Together these used 14 vCPU-minutes."]}}